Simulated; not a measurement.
{"property": "XPS core-level shifts at a defect", "host": "diamond", "formula": "C", "space_group": "Fd-3m", "defect": "Ir on a site of C", "symbol": "Ir_C(-1)", "charge": -1, "series": ["Core-level shifts of Ir in diamond", "Core-level shifts of the host's atoms around a guest on a site of C in diamond"], "method": "Every value is calculated by DFT, and not measured, in the plane-wave PAW program VASP 6.6.1. The cell has 216 sites, on a lattice from r²SCAN in our DFT code, with one mean-value k-point, a cutoff of 410 eV and the PAW files C and Ir. The start is the lowest state of this charge in an earlier search of many sites, shapes and spins, in r²SCAN and HSE06. Its relaxation is in the meta-GGA r²SCAN, as a closed shell. That state's bonds, charges and core levels are used to choose at most three atoms, within 5.5 Å of the defect. On that structure, r²SCAN, the screened hybrid HSE06 and the GGA PBEsol give each one's binding energy as the difference of two total energies (ΔSCF), without and with a whole core hole. Its electron leaves the cell, the valence electrons relax, and the atoms and the other core electrons are held. The hole has no spin, and there is no spin–orbit coupling. Such an energy holds a constant of the PAW file, so only its shift is given, from a reference in the same supercell. Our own code aligns each cell with the perfect one by its far atoms' core levels, and takes out the potential of a charged defect's images, as Kumagai and Oba's point charges (Phys. Rev. B 89, 195205) in the crystal's calculated static permittivity. The warm-ups start from neutral atoms' density, which in a charged cell draws a harmless warning from VASP's mixer (BRMIX).", "definitions": "A positive shift is to a higher binding energy. It's that between two peaks of one sample, with one Fermi level, in the limit of few defects. A defect that moves the Fermi level also moves all the peaks together, which isn't counted. A charged defect's own potential is counted, with no screening by free carriers or by a nearby defect of the other sign. The initial-state part is from the Kohn–Sham core level in the ground state, and the screening part is the rest, which is negative where the electrons screen the hole better than at the reference. The final state is the one that an SCF with a closed shell reached, and there are no satellites, widths or intensities. Few atoms lie beside a dilute defect, so a shift doesn't show that its peak could be seen. A small v is a vacancy.", "lab_check": "This method missed its lab check, whose mark was a mean miss of 25%. On 36 shifts of a host's atom with one or two known bonds changed, r²SCAN's mean miss was 0.63 eV, or 56% of the measured shifts' mean size (59% in HSE06 and 52% in PBEsol). Of the 34 that were measured at 0.3 eV or more, it gave 33 the right sign and 1 almost no shift, but it gave the smaller shift of Si–H in silicon the wrong sign. All are lines of O, C, Si, Ge or As, so no metal's line was checked, and none was measured at a lone defect in a bulk crystal. They are of the same bond at a surface, at an interface or in a film, where its strain, screening and charge differ. Our shift was too large in 13 of the 14 where our defect was charged (mostly O–H), and too small in 15 of the 22 where it was neutral. On 6 shifts between two forms of a guest, mostly in heavily doped or implanted samples, r²SCAN's mean miss was 2.55 eV (89%), with every sign right. Most of that miss is from two shifts in SiO₂ between forms of opposite charge, which it made about 2.5 times too large.", "known_error": "In our tests in r²SCAN, a cell about twice as large moved 35 shifts at 16 charged defects by a mean 0.02 eV (1.5% of their mean size) and at most 0.08, and 12 shifts at 6 neutral ones by a mean 0.04 eV (6%) and at most 0.15, at a deep defect in silicon. A cutoff of 600 eV with harder PAW files for the light elements moved 20 shifts by a mean 0.01 eV (0.7%). Like atoms' core levels in the perfect cells differ by up to 0.04 eV, and mostly by under 0.01, so a shift of under 0.1 eV means little. Searching 47 defects again, with three times the random moves, found a state that was over 0.1 eV lower at 5 of their 154 stable charges (3%), all in oxides.", "notes": ["A list of an atom's neighbours stops at twelve or fourteen, and may skip mere contacts, so more atoms can lie within its range of lengths.", "With one k-point, atoms that should be alike beside a deep defect in silicon can differ in their places and shifts, and the most shifted of them is the one given. This host has shown the same error.", "Ir's PAW file holds its 5s and 5p shells frozen. It wasn't tested, but in our tests on gas molecules such files made W's and Pt's 4f shifts 31 and 4% larger than all-electron ΔSCF's in PySCF."], "lines": [{"line": "Ir 4f", "atom": "Ir1", "which": "the defect's own Ir", "neighbours_in_r²SCAN": "13 C at 1.84 to 2.58 Å", "against": "the line of Ir_C(+1) in the same crystal", "shift_eV": {"r²SCAN": -3.46, "HSE06": -3.62, "PBEsol": -3.33}, "agreement_between_methods": "The three methods agree on the sign. They span 0.29 eV, or 8% of their mean size.", "parts_in_r²SCAN_eV": {"initial_state": -3.46, "screening": 0.0}, "alignment_and_images_included_in_r²SCAN_eV": -1.24, "reference_sites_in_r²SCAN": [{"neighbours": "14 C at 1.83 to 2.59 Å"}]}, {"line": "C 1s", "atom": "C2", "which": "the C whose bonds the defect changes most, or one of several such, which is on or near a site of its own, 1.8 Å from the nearest part of the defect", "neighbours_in_r²SCAN": "3 C at 1.50 Å and 1 Ir at 1.84 Å", "against": "the line of C in the perfect crystal", "shift_eV": {"r²SCAN": -3.39, "HSE06": -3.49, "PBEsol": -3.23}, "agreement_between_methods": "The three methods agree on the sign. They span 0.26 eV, or 8% of their mean size.", "parts_in_r²SCAN_eV": {"initial_state": -3.07, "screening": -0.32}, "alignment_and_images_included_in_r²SCAN_eV": -0.5, "reference_sites_in_r²SCAN": [{"neighbours": "4 C at 1.54 Å"}]}], "structure_in_r²SCAN": {"shape": "One Ir lies on a 4-fold site of C, with 12 C at 1.84 to 2.58 Å.", "largest_force_eV_per_Å": 0.03, "triplet_above_the_closed_shell_at_this_structure_and_k_point_eV": 0.8, "nearest_and_most_shifted_atoms": {"columns": "atom, x, y and z (Å from the defect's middle), and initial-state shift (eV; C 1s and Ir 4f) from its own site in the perfect crystal, or for one of the defect's own atoms from its reference", "rows": ["Ir1 0.000 0.000 0.000 -3.46", "C2 -1.061 1.061 1.061 -3.07", "C3 -0.837 -1.175 -1.175 -1.62", "C4 1.175 -1.175 0.837 -1.62", "C5 1.175 0.837 -1.175 -1.62", "C6 0.120 1.715 1.715 -0.86", "C7 -1.715 1.715 -0.120 -0.86", "C8 -1.715 -0.120 1.715 -0.86", "C9 1.959 -0.162 1.666 -0.74", "C10 1.959 1.666 -0.162 -0.74", "C11 -1.666 -1.959 -0.162 -0.74", "C12 -1.666 -0.162 -1.959 -0.74", "C13 0.162 -1.959 1.666 -0.74", "C14 0.162 1.666 -1.959 -0.74", "C15 1.965 -1.965 -0.132 -0.93", "C16 1.965 -0.132 -1.965 -0.93", "C17 0.132 -1.965 -1.965 -0.93", "C18 -2.591 0.751 2.591 -0.88"]}, "references": {"Ir_C(+1)": "One Ir lies on a 4-fold site of C, with 12 C at 1.83 to 2.59 Å."}, "primitive_cell_Å": ["0.0000 1.7799 -1.7799", "-1.7799 -1.7799 0.0000", "0.0000 1.7799 1.7799"], "supercell_matrix": [[-3, 0, 3], [-3, 0, -3], [-3, -6, -3]], "nearest_image_Å": 10.7}, "run_times": ["r²SCAN relaxation in VASP, with core levels and a triplet's single point, 2 runs (216 atoms): 231 to 387 s each on 16 vCPUs (AMD EPYC, Intel Xeon).", "r²SCAN relaxation of the perfect cell in VASP, with core levels and Bader charges (216 atoms): 156 s on 16 vCPUs (AMD EPYC).", "r²SCAN single point in VASP, and its Bader charges in critic2 (216 atoms): 141 s on 16 vCPUs (AMD EPYC).", "r²SCAN single points without a core hole and with each, in VASP, from a semilocal warm-up, 3 runs (216 atoms): 201 to 377 s each on 16 vCPUs (AMD EPYC, Intel Xeon).", "HSE06 single point without a core hole, in VASP, from a semilocal warm-up, 3 runs (216 atoms): 338 to 392 s each on 16 vCPUs (AMD EPYC).", "HSE06 single point with a core hole, in VASP, from a semilocal warm-up, 4 runs (216 atoms): 319 to 490 s each on 16 vCPUs (AMD EPYC, Intel Xeon).", "PBEsol single points without a core hole and with each, in VASP, from a semilocal warm-up, 3 runs (216 atoms): 89 to 222 s each on 16 vCPUs (AMD EPYC, Intel Xeon).", "PBEsol single point without a core hole, in VASP, from a semilocal warm-up (216 atoms): 80 s on 16 vCPUs (AMD EPYC)."]}